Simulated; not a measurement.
{"material": "WSi₂ on AlN(0001)", "family": "contacts to nitride semiconductors", "design": {"semiconductor": "AlN", "face": "(0001)", "contact": "WSi2"}, "name": "WSi₂ on AlN(0001)", "semiconductor": "AlN", "semiconductor_face": "(0001)", "contact": "WSi2", "contact_structure": "MoSi₂ type", "contact_space_group": "I4/mmm", "spin": "none, so any magnetic order is left out", "terminating_element": null, "segregated_element": null, "method": "Periodic cells of alternating semiconductor and contact, each with two interfaces and its own orientation of the contact, which takes the strain. The learned potential PET-MAD chose each cell's endings and arrangement. Our DFT code then relaxed all but the semiconductor's middle in r²SCAN (PAW, 480 eV). A barrier joins r²SCAN's Fermi level to the bulk's HSE06 band edges through the electrostatic potential in that middle, with spin–orbit coupling in the valence edge. It is the named face's, and the interface energy is the mean of that face's and the opposite one's. The interface energy is against the bulk semiconductor and the strained contact, whose strain energy is the learned potential's, at the chemical potentials given, which are in the middle of any range that is left free, and against the pure element for any added atoms. That with no reservoir has each cell at the potentials that favour it least, of those that the two crystals allow. A relaxation has settled once its forces are under 0.12 eV/Å and the next step promises under 0.03 eV, or once they are under 0.35 eV/Å and two steps have gained under 0.03 eV.", "check_against_measurements": {"summary": "This method failed its comparison with measurements on such contacts. Against published electron barriers of 13 contacts on GaN and AlN, it was 1.16 eV off (root mean square), though studies of n-type and p-type layers differ by more than that among themselves. Within one study, the difference between two contacts was 1.00 eV off, which is worse than the 0.42 eV of predicting none. AlGaN₂, BN, most compounds and interface energies are unchecked. That comparison came before the search was made to favour stoichiometric faces, and a rerun of most of its cases was still worse than predicting none. The calculated gaps of GaN and AlN are 3.15 and 5.61 eV, against a measured 3.43 (Liu et al., MRS Proceedings) and 6.02 (Physical Review B 82, 075208, 2010). So these values are this method's, and aren't known to be a real contact's.", "properties": {}}, "notes": ["on this polar face the barrier is rough, as the potential's slope in the semiconductor's middle is followed in a straight line to the face", "every interface is clean and at 0 K; the search lets the outer 3 to 4 Å of each crystal mix, which for a reactive metal can take up most or all of the contact, as that may be only 11 Å thick", "the search is short and can miss the lowest arrangement, and the barriers have no image lowering or band bending", "the k-mesh is shifted to leave out the zone's centre, so states at a band's very edge aren't sampled; a negative barrier means that the Fermi level lies in the band, and its size is rough", "VASP supplied the band edges' small steps from the k-mesh to the true extrema, and the spin–orbit shift", "in choosing the cells, any more or less N than a stoichiometric face has was priced at whichever end of the semiconductor's range of chemical potentials favours it least", "the search could add or remove outer atoms, so the element that meets the contact needn't be the one that usually ends this face"], "electron_barrier_eV": 2.99, "hole_barrier_eV": 2.62, "hse06_band_gap_eV": 5.61, "interface_energy_J_per_m2": 2.73, "interface_energy_with_no_reservoir_J_per_m2": 2.81, "values_are": "means over the cells", "cells_without_a_result": 0, "barrier_standard_error_eV": 0.34, "barrier_standard_error_is": "from these cells' scatter", "chemical_potentials_against_the_elements_eV": {"Al": -1.63, "N": -1.63, "W": -0.47, "Si": -0.23}, "cells": [{"contact_face": "(110)", "contact_strains_percent": [3.4, 2.6], "area_angstrom2": 75.2, "formula": "Al81N81Si47W22", "electron_barrier_eV": 3.33, "hole_barrier_eV": 2.28, "interface_energy_J_per_m2": 2.78, "rough_electron_barrier_at_the_opposite_face_eV": 1.83, "k_mesh": [4, 4, 1], "largest_force_eV_per_angstrom": 0.133, "relaxation_settled": true, "thickest_mixed_layer_angstrom": 0.0, "contact_atoms": 69, "contact_atoms_over_3.6_angstrom_from_the_semiconductors": 48, "structure_from_the_learned_potential": {"lattice_angstrom": [[9.318, 0.0, 0.0], [-4.659, 8.069, 0.0], [-1.631, 3.094, 36.158]], "species": ["Si", "Si", "Si", "W", "Si", "Si", "Si", "Si", "Si", "W", "W", "W", "W", "W", "Si", "Si", "Si", "Si", "Si", "Si", "Si", "N", "N", "N", "N", "N", "N", "N", "N", "N", "Al", "Al", "Al", "Al", "Al", "Al", "Al", "Al", "Al", "N", "N", "N", "N", "N", "N", "N", "N", "N", "Al", "Al", "Al", "Al", "Al", "Al", "Al", "Al", "Al", "N", "N", "N", "N", "N", "N", "N", "N", "N", "Al", "Al", "Al", "Al", "Al", "Al", "Al", "Al", "Al", "N", "N", "N", "N", "N", "N", "N", "N", "N", "Al", "Al", "Al", "Al", "Al", "Al", "Al", "Al", "Al", "N", "N", "N", "N", "N", "N", "N", "N", "N", "Al", "Al", "Al", "Al", "Al", "Al", "Al", "Al", "Al", "N", "N", "N", "N", "N", "N", "N", "N", "N", "Al", "Al", "Al", "Al", "Al", "Al", "Al", "Al", "Al", "N", "N", "N", "N", "N", "N", "N", "N", "N", "Al", "Al", "Al", "Al", "Al", "Al", "Al", "Al", "Al", "N", "N", "N", "N", "N", "N", "N", "N", "N", "Al", "Al", "Al", "Al", "Al", "Al", "Al", "Al", "Al", "N", "N", "N", "N", "N", "N", "N", "N", "N", "Al", "Al", "Al", "Al", "Al", "Al", "Al", "Al", "Al", "Si", "Si", "Si", "Si", "Si", "Si", "Si", "Si", "W", "W", "W", "W", "W", "W", "W", "W", "Si", "Si", "Si", "Si", "Si", "Si", "Si", "Si", "Si", "Si", "Si", "Si", "W", "W", "W", "W", "Si", "Si", "Si", "Si", "Si", "Si", "Si", "Si", "W", "W", "W", "W", "Si", "Si", "Si", "Si"], "cartesian_positions_angstrom": [[-0.684, 5.407, -14.44], [6.388, 1.381, -14.408], [-0.613, 2.754, -14.423], [8.733, 0.082, -14.489], [1.666, 6.802, -14.362], [1.7, 1.434, -14.363], [4.035, 5.464, -14.229], [3.942, 2.764, -14.218], [-3.035, 6.807, -14.267], [6.302, 4.13, -14.368], [3.98, 0.086, -14.395], [1.697, 4.068, -14.405], [0.381, 5.872, -12.278], [7.598, 2.2, -12.284], [5.139, 2.51, -12.172], [0.729, 3.185, -12.168], [-2.36, 5.288, -12.173], [-1.406, 7.546, -12.092], [2.891, 5.792, -11.995], [4.041, 8.037, -11.995], [6.224, 0.001, -11.773], [4.642, 2.692, -10.41], [1.477, 2.745, -10.432], [-3.03, 5.334, -10.417], [3.065, 0.012, -10.358], [3.145, 5.373, -10.248], [4.661, 8.019, -10.273], [0.044, 5.432, -10.167], [7.739, 2.639, -10.181], [6.184, 0.018, -9.993], [3.04, 1.835, -9.818], [4.709, 4.476, -9.748], [-3.106, 7.128, -9.722], [-0.005, 1.779, -9.689], [-1.484, 4.447, -9.673], [1.561, 4.493, -9.664], [6.192, 1.829, -9.568], [-0.043, 7.18, -9.568], [3.11, 7.157, -9.548], [3.092, 1.802, -7.896], [4.68, 4.479, -7.854], [-3.106, 7.157, -7.839], [0.016, 1.777, -7.8], [-1.543, 4.478, -7.79], [1.571, 4.474, -7.782], [6.19, 1.813, -7.717], [-0.03, 7.184, -7.713], [3.116, 7.162, -7.711], [-3.093, 5.369, -7.18], [1.557, 2.684, -7.182], [4.632, 2.698, -7.176], [3.081, 0.018, -7.175], [-1.543, 2.689, -7.163], [3.124, 5.358, -7.158], [0.004, 5.374, -7.158], [-4.642, 8.065, -7.153], [6.199, 0.006, -7.137], [0.008, -0.002, -5.277], [-1.547, 2.688, -5.28], [-3.107, 5.378, -5.295], [3.093, 0.011, -5.291], [1.556, 2.685, -5.295], [0.003, 5.375, -5.276], [6.211, 0.0, -5.263], [4.643, 2.693, -5.292], [3.114, 5.37, -5.279], [3.107, 7.17, -4.671], [6.209, 1.797, -4.674], [4.661, 4.481, -4.665], [-3.105, 7.17, -4.666], [0.003, 1.792, -4.668], [-1.551, 4.481, -4.67], [-0.006, 7.174, -4.674], [3.1, 1.795, -4.663], [1.555, 4.479, -4.67], [3.106, 7.173, -2.781], [6.212, 1.793, -2.781], [4.659, 4.483, -2.781], [-3.106, 7.173, -2.781], [0.0, 1.793, -2.781], [-1.553, 4.483, -2.781], [0.0, 7.173, -2.781], [3.106, 1.793, -2.781], [1.553, 4.483, -2.781], [0.0, 0.0, -2.193], [-1.553, 2.69, -2.193], [-3.106, 5.38, -2.193], [3.106, 0.0, -2.193], [1.553, 2.69, -2.193], [0.0, 5.38, -2.193], [6.212, 0.0, -2.193], [4.659, 2.69, -2.193], [3.106, 5.38, -2.193], [0.0, 0.0, -0.294], [-1.553, 2.69, -0.294], [-3.106, 5.38, -0.294], [3.106, 0.0, -0.294], [1.553, 2.69, -0.294], [0.0, 5.38, -0.294], [6.212, 0.0, -0.294], [4.659, 2.69, -0.294], [3.106, 5.38, -0.294], [3.106, 7.173, 0.294], [6.212, 1.793, 0.294], [4.659, 4.483, 0.294], [-3.106, 7.173, 0.294], [0.0, 1.793, 0.294], [-1.553, 4.483, 0.294], [0.0, 7.173, 0.294], [3.106, 1.793, 0.294], [1.553, 4.483, 0.294], [3.106, 7.173, 2.193], [6.212, 1.793, 2.193], [4.659, 4.483, 2.193], [-3.106, 7.173, 2.193], [0.0, 1.793, 2.193], [-1.553, 4.483, 2.193], [0.0, 7.173, 2.193], [3.106, 1.793, 2.193], [1.553, 4.483, 2.193], [0.0, 0.0, 2.781], [-1.553, 2.69, 2.781], [-3.106, 5.38, 2.781], [3.106, 0.0, 2.781], [1.553, 2.69, 2.781], [0.0, 5.38, 2.781], [6.212, 0.0, 2.781], [4.659, 2.69, 2.781], [3.106, 5.38, 2.781], [-0.001, 0.0, 4.687], [-1.554, 2.69, 4.687], [-3.108, 5.379, 4.687], [3.11, 0.0, 4.686], [1.555, 2.691, 4.687], [0.002, 5.384, 4.686], [6.208, -0.002, 4.686], [4.658, 2.691, 4.687], [3.106, 5.379, 4.688], [3.101, 7.173, 5.262], [6.209, 1.79, 5.262], [4.656, 4.482, 5.269], [-3.101, 7.175, 5.259], [0.002, 1.795, 5.258], [-1.55, 4.487, 5.258], [-0.0, 7.174, 5.282], [3.106, 1.791, 5.268], [1.551, 4.486, 5.267], [-1.548, 4.488, 7.163], [-3.1, 7.178, 7.163], [0.005, 1.797, 7.172], [3.1, 7.175, 7.171], [6.21, 1.791, 7.171], [1.55, 4.487, 7.179], [3.106, 1.791, 7.179], [4.655, 4.482, 7.188], [0.001, 7.174, 7.204], [7.761, 2.696, 7.712], [4.66, 8.065, 7.713], [-3.097, 5.387, 7.724], [1.561, 2.696, 7.742], [4.658, 2.679, 7.748], [3.096, 5.388, 7.748], [-0.002, 5.376, 7.772], [6.216, 0.005, 7.772], [3.101, 0.004, 7.774], [-1.55, 2.694, 9.63], [0.003, 0.003, 9.631], [-3.1, 5.386, 9.635], [1.551, 2.691, 9.677], [4.663, 2.68, 9.679], [3.098, 5.393, 9.68], [-0.01, 5.354, 9.701], [3.077, 0.009, 9.702], [6.236, 0.018, 9.705], [-0.011, 1.789, 10.162], [4.668, 4.491, 10.198], [-1.585, 4.464, 10.287], [-3.14, 7.158, 10.288], [6.237, 1.823, 10.299], [3.141, 7.185, 10.3], [-0.003, 7.174, 10.318], [1.564, 4.474, 10.324], [3.102, 1.811, 10.329], [-2.259, 5.871, 12.795], [4.676, 1.795, 12.808], [7.047, 0.484, 12.81], [2.34, 5.843, 12.808], [4.726, 4.523, 12.81], [2.423, 0.496, 12.832], [0.088, 4.543, 12.832], [0.05, 1.823, 12.845], [7.048, 3.171, 12.868], [4.717, 7.209, 12.87], [2.39, 3.173, 12.916], [0.056, 7.205, 12.992], [5.874, 5.185, 15.061], [8.219, 1.162, 15.07], [3.55, 1.162, 15.109], [1.228, 5.186, 15.11], [3.573, 6.538, 15.029], [5.895, 2.516, 15.028], [-1.123, 3.829, 15.038], [-3.458, 7.87, 15.042], [3.53, 3.83, 15.047], [1.244, 2.511, 15.059], [-1.102, 6.536, 15.084], [1.222, 7.877, 15.089], [2.4, 0.489, 17.312], [0.084, 4.528, 17.31], [7.067, 0.49, 17.31], [4.729, 4.523, 17.29], [4.715, 7.201, 17.295], [7.045, 3.176, 17.295], [0.058, 7.214, 17.32], [2.388, 3.167, 17.316], [4.706, 1.817, 17.307], [2.38, 5.854, 17.31], [0.042, 1.811, 17.311], [-2.288, 5.849, 17.297], [1.228, 2.501, 19.58], [-1.076, 6.546, 19.549], [5.908, 2.491, 19.535], [3.542, 6.535, 19.58], [8.214, 1.137, 19.52], [5.868, 5.197, 19.526], [3.553, 1.157, 19.556], [1.23, 5.193, 19.526], [3.531, 3.84, 19.547], [1.233, 7.871, 19.586], [-1.096, 3.834, 19.525], [-3.487, 7.852, 19.555]]}, "structure_relaxed_in_r2scan": {"lattice_angstrom": [[9.318, 0.0, 0.0], [-4.659, 8.069, 0.0], [-1.505, 3.04, 36.108]], "species": ["Si", "Si", "Si", "W", "Si", "Si", "Si", "Si", "Si", "W", "W", "W", "W", "W", "Si", "Si", "Si", "Si", "Si", "Si", "Si", "N", "N", "N", "N", "N", "N", "N", "N", "N", "Al", "Al", "Al", "Al", "Al", "Al", "Al", "Al", "Al", "N", "N", "N", "N", "N", "N", "N", "N", "N", "Al", "Al", "Al", "Al", "Al", "Al", "Al", "Al", "Al", "N", "N", "N", "N", "N", "N", "N", "N", "N", "Al", "Al", "Al", "Al", "Al", "Al", "Al", "Al", "Al", "N", "N", "N", "N", "N", "N", "N", "N", "N", "Al", "Al", "Al", "Al", "Al", "Al", "Al", "Al", "Al", "N", "N", "N", "N", "N", "N", "N", "N", "N", "Al", "Al", "Al", "Al", "Al", "Al", "Al", "Al", "Al", "N", "N", "N", "N", "N", "N", "N", "N", "N", "Al", "Al", "Al", "Al", "Al", "Al", "Al", "Al", "Al", "N", "N", "N", "N", "N", "N", "N", "N", "N", "Al", "Al", "Al", "Al", "Al", "Al", "Al", "Al", "Al", "N", "N", "N", "N", "N", "N", "N", "N", "N", "Al", "Al", "Al", "Al", "Al", "Al", "Al", "Al", "Al", "N", "N", "N", "N", "N", "N", "N", "N", "N", "Al", "Al", "Al", "Al", "Al", "Al", "Al", "Al", "Al", "Si", "Si", "Si", "Si", "Si", "Si", "Si", "Si", "W", "W", "W", "W", "W", "W", "W", "W", "Si", "Si", "Si", "Si", "Si", "Si", "Si", "Si", "Si", "Si", "Si", "Si", "W", "W", "W", "W", "Si", "Si", "Si", "Si", "Si", "Si", "Si", "Si", "W", "W", "W", "W", "Si", "Si", "Si", "Si"], "cartesian_positions_angstrom": [[-0.767, 5.562, -14.422], [6.307, 1.497, -14.338], [-0.682, 2.852, -14.376], [8.666, 0.209, -14.458], [1.616, 6.962, -14.33], [1.65, 1.555, -14.187], [4.037, 5.541, -14.19], [3.931, 2.887, -14.077], [-3.08, 6.952, -14.17], [6.285, 4.217, -14.308], [3.921, 0.163, -14.356], [1.7, 4.245, -14.216], [0.347, 5.915, -12.291], [7.603, 2.2, -12.248], [5.146, 2.594, -12.11], [0.758, 3.004, -12.127], [-2.435, 5.423, -12.146], [-1.416, 7.61, -12.054], [2.85, 5.766, -11.991], [4.049, 8.033, -12.015], [6.252, -0.033, -11.776], [4.647, 2.714, -10.33], [1.481, 2.746, -10.388], [-3.037, 5.362, -10.371], [3.073, 0.034, -10.302], [3.133, 5.37, -10.22], [4.652, 8.01, -10.282], [0.043, 5.427, -10.138], [7.722, 2.661, -10.125], [6.207, 0.025, -9.978], [3.046, 1.852, -9.792], [4.707, 4.495, -9.723], [-3.106, 7.149, -9.711], [-0.025, 1.78, -9.717], [-1.488, 4.462, -9.674], [1.552, 4.499, -9.656], [6.19, 1.838, -9.565], [-0.03, 7.181, -9.598], [3.114, 7.153, -9.55], [3.092, 1.811, -7.856], [4.681, 4.49, -7.813], [-3.107, 7.167, -7.811], [0.013, 1.776, -7.793], [-1.546, 4.488, -7.766], [1.57, 4.476, -7.757], [6.186, 1.814, -7.694], [-0.028, 7.191, -7.713], [3.119, 7.164, -7.697], [-3.091, 5.378, -7.174], [1.551, 2.685, -7.182], [4.633, 2.704, -7.171], [3.087, 0.024, -7.18], [-1.545, 2.693, -7.18], [3.122, 5.362, -7.155], [0.003, 5.384, -7.172], [-4.642, 8.071, -7.155], [6.198, 0.008, -7.15], [0.007, 0.002, -5.268], [-1.546, 2.691, -5.277], [-3.105, 5.383, -5.28], [3.094, 0.014, -5.283], [1.553, 2.688, -5.284], [0.003, 5.381, -5.273], [6.211, 0.001, -5.26], [4.643, 2.698, -5.277], [3.112, 5.374, -5.268], [3.106, 7.173, -4.677], [6.21, 1.798, -4.684], [4.661, 4.485, -4.669], [-3.104, 7.175, -4.672], [0.001, 1.796, -4.674], [-1.548, 4.483, -4.679], [-0.005, 7.176, -4.682], [3.099, 1.798, -4.67], [1.553, 4.482, -4.678], [3.106, 7.173, -2.781], [6.212, 1.793, -2.781], [4.659, 4.483, -2.781], [-3.106, 7.173, -2.781], [0.0, 1.793, -2.781], [-1.553, 4.483, -2.781], [0.0, 7.173, -2.781], [3.106, 1.793, -2.781], [1.553, 4.483, -2.781], [0.0, 0.0, -2.193], [-1.553, 2.69, -2.193], [-3.106, 5.38, -2.193], [3.106, 0.0, -2.193], [1.553, 2.69, -2.193], [0.0, 5.38, -2.193], [6.212, 0.0, -2.193], [4.659, 2.69, -2.193], [3.106, 5.38, -2.193], [0.0, 0.0, -0.294], [-1.553, 2.69, -0.294], [-3.106, 5.38, -0.294], [3.106, 0.0, -0.294], [1.553, 2.69, -0.294], [0.0, 5.38, -0.294], [6.212, 0.0, -0.294], [4.659, 2.69, -0.294], [3.106, 5.38, -0.294], [3.106, 7.173, 0.294], [6.212, 1.793, 0.294], [4.659, 4.483, 0.294], [-3.106, 7.173, 0.294], [0.0, 1.793, 0.294], [-1.553, 4.483, 0.294], [0.0, 7.173, 0.294], [3.106, 1.793, 0.294], [1.553, 4.483, 0.294], [3.106, 7.173, 2.193], [6.212, 1.793, 2.193], [4.659, 4.483, 2.193], [-3.106, 7.173, 2.193], [0.0, 1.793, 2.193], [-1.553, 4.483, 2.193], [0.0, 7.173, 2.193], [3.106, 1.793, 2.193], [1.553, 4.483, 2.193], [0.0, 0.0, 2.781], [-1.553, 2.69, 2.781], [-3.106, 5.38, 2.781], [3.106, 0.0, 2.781], [1.553, 2.69, 2.781], [0.0, 5.38, 2.781], [6.212, 0.0, 2.781], [4.659, 2.69, 2.781], [3.106, 5.38, 2.781], [-0.001, -0.003, 4.674], [-1.555, 2.689, 4.674], [-3.108, 5.378, 4.674], [3.113, -0.001, 4.677], [1.557, 2.691, 4.676], [0.003, 5.385, 4.677], [6.207, -0.004, 4.675], [4.656, 2.687, 4.675], [3.103, 5.377, 4.675], [3.098, 7.17, 5.271], [6.206, 1.786, 5.27], [4.655, 4.479, 5.272], [-3.098, 7.173, 5.265], [0.003, 1.794, 5.26], [-1.547, 4.488, 5.265], [0.002, 7.172, 5.302], [3.107, 1.788, 5.282], [1.55, 4.484, 5.282], [-1.544, 4.489, 7.151], [-3.094, 7.174, 7.152], [0.005, 1.794, 7.148], [3.096, 7.169, 7.162], [6.205, 1.783, 7.161], [1.548, 4.482, 7.18], [3.105, 1.786, 7.18], [4.652, 4.476, 7.168], [0.004, 7.172, 7.216], [7.76, 2.692, 7.712], [4.662, 8.061, 7.713], [-3.101, 5.38, 7.732], [1.554, 2.688, 7.763], [4.659, 2.679, 7.773], [3.099, 5.382, 7.771], [-0.003, 5.37, 7.816], [6.223, 0.004, 7.815], [3.1, -0.001, 7.814], [-1.546, 2.687, 9.587], [0.008, 0.003, 9.59], [-3.105, 5.376, 9.604], [1.537, 2.676, 9.673], [4.662, 2.678, 9.674], [3.102, 5.384, 9.67], [-0.008, 5.348, 9.73], [3.08, 0.003, 9.728], [6.251, 0.02, 9.732], [-0.03, 1.774, 10.166], [4.673, 4.489, 10.232], [-1.605, 4.448, 10.289], [-3.155, 7.139, 10.282], [6.25, 1.847, 10.321], [3.174, 7.174, 10.318], [0.011, 7.173, 10.374], [1.58, 4.462, 10.342], [3.103, 1.819, 10.34], [-2.166, 5.962, 12.721], [4.732, 1.844, 12.802], [7.12, 0.547, 12.829], [2.385, 5.921, 12.785], [4.785, 4.569, 12.734], [2.496, 0.565, 12.856], [0.17, 4.62, 12.834], [0.096, 1.886, 12.809], [7.123, 3.211, 12.876], [4.767, 7.299, 12.872], [2.442, 3.239, 12.936], [0.126, 7.277, 13.04], [5.946, 5.262, 15.034], [8.288, 1.223, 15.107], [3.616, 1.234, 15.139], [1.298, 5.252, 15.139], [3.62, 6.603, 15.018], [5.958, 2.564, 15.021], [-1.042, 3.91, 15.032], [-3.382, 7.944, 15.038], [3.609, 3.908, 15.027], [1.292, 2.568, 15.054], [-1.047, 6.597, 15.075], [1.31, 7.955, 15.098], [2.457, 0.55, 17.313], [0.148, 4.594, 17.328], [7.136, 0.551, 17.338], [4.792, 4.582, 17.286], [4.786, 7.255, 17.318], [7.118, 3.252, 17.314], [0.134, 7.28, 17.349], [2.45, 3.233, 17.339], [4.787, 1.886, 17.308], [2.448, 5.929, 17.328], [0.11, 1.897, 17.321], [-2.211, 5.919, 17.303], [1.278, 2.577, 19.608], [-1.015, 6.628, 19.566], [5.973, 2.55, 19.542], [3.609, 6.59, 19.613], [8.299, 1.199, 19.548], [5.933, 5.263, 19.527], [3.639, 1.205, 19.552], [1.269, 5.284, 19.583], [3.604, 3.913, 19.548], [1.305, 7.94, 19.617], [-1.01, 3.91, 19.554], [-3.403, 7.927, 19.557]]}}, {"contact_face": "(101)", "contact_strains_percent": [3.5, -4.7], "area_angstrom2": 66.8, "formula": "Al72N72Si43W20", "electron_barrier_eV": 2.65, "hole_barrier_eV": 2.96, "interface_energy_J_per_m2": 2.68, "rough_electron_barrier_at_the_opposite_face_eV": 1.55, "k_mesh": [4, 4, 1], "largest_force_eV_per_angstrom": 0.065, "relaxation_settled": true, "thickest_mixed_layer_angstrom": 0.0, "contact_atoms": 63, "contact_atoms_over_3.6_angstrom_from_the_semiconductors": 45, "structure_from_the_learned_potential": {"lattice_angstrom": [[6.212, 0.0, 0.0], [0.0, 10.759, 0.0], [1.394, 3.359, 35.963]], "species": ["Si", "Si", "Si", "Si", "Si", "W", "W", "W", "W", "W", "Si", "Si", "Si", "Si", "Si", "Si", "Si", "Si", "N", "N", "N", "N", "N", "N", "N", "N", "Al", "Al", "Al", "Al", "Al", "Al", "Al", "Al", "N", "N", "N", "N", "N", "N", "N", "N", "Al", "Al", "Al", "Al", "Al", "Al", "Al", "Al", "N", "N", "N", "N", "N", "N", "N", "N", "Al", "Al", "Al", "Al", "Al", "Al", "Al", "Al", "N", "N", "N", "N", "N", "N", "N", "N", "Al", "Al", "Al", "Al", "Al", "Al", "Al", "Al", "N", "N", "N", "N", "N", "N", "N", "N", "Al", "Al", "Al", "Al", "Al", "Al", "Al", "Al", "N", "N", "N", "N", "N", "N", "N", "N", "Al", "Al", "Al", "Al", "Al", "Al", "Al", "Al", "N", "N", "N", "N", "N", "N", "N", "N", "Al", "Al", "Al", "Al", "Al", "Al", "Al", "Al", "N", "N", "N", "N", "N", "N", "N", "N", "Al", "Al", "Al", "Al", "Al", "Al", "Al", "Al", "N", "N", "N", "N", "N", "N", "N", "N", "Al", "Al", "Al", "Al", "Al", "Al", "Al", "Al", "Si", "Si", "Si", "Si", "Si", "W", "W", "W", "W", "W", "Si", "Si", "Si", "Si", "Si", "Si", "Si", "Si", "Si", "Si", "W", "W", "W", "W", "W", "Si", "Si", "Si", "Si", "Si", "Si", "Si", "Si", "Si", "Si", "W", "W", "W", "W", "W", "Si", "Si", "Si", "Si", "Si"], "cartesian_positions_angstrom": [[5.396, 3.052, -14.8], [2.897, 5.152, -14.793], [1.648, 0.924, -14.625], [0.414, 7.328, -14.561], [4.181, 9.444, -14.516], [0.648, 4.752, -13.788], [1.814, 9.318, -13.736], [5.508, 0.726, -13.749], [3.087, 2.751, -13.765], [4.274, 6.902, -13.722], [3.299, 0.183, -12.426], [2.962, 5.22, -12.316], [1.159, 2.597, -12.263], [4.981, 2.817, -12.196], [0.039, 10.092, -11.951], [6.088, 6.046, -11.944], [1.355, 7.9, -11.87], [4.909, 8.202, -11.811], [3.19, 0.053, -10.444], [3.034, 5.318, -10.41], [1.48, 2.668, -10.414], [4.714, 2.715, -10.373], [0.081, 10.672, -10.231], [6.125, 5.471, -10.23], [1.609, 8.062, -10.114], [4.621, 8.066, -10.069], [3.106, 1.831, -9.814], [1.474, 4.465, -9.75], [6.211, 1.746, -9.705], [4.61, 4.484, -9.701], [1.678, 9.886, -9.645], [3.108, 7.089, -9.606], [4.665, 9.901, -9.614], [0.007, 7.216, -9.505], [3.101, 1.805, -7.897], [1.53, 4.476, -7.857], [6.207, 1.782, -7.832], [4.635, 4.479, -7.826], [1.598, 9.876, -7.774], [3.106, 7.136, -7.746], [4.659, 9.883, -7.757], [0.006, 7.182, -7.68], [1.55, 2.686, -7.211], [4.65, 2.683, -7.205], [0.02, 0.002, -7.163], [6.198, 5.363, -7.161], [3.083, 5.35, -7.156], [3.119, 0.036, -7.153], [4.646, 8.075, -7.129], [1.575, 8.077, -7.127], [0.007, 0.003, -5.286], [3.11, 0.016, -5.281], [1.554, 2.686, -5.319], [6.208, 5.365, -5.284], [4.656, 2.685, -5.314], [3.098, 5.365, -5.282], [1.56, 8.075, -5.26], [4.652, 8.074, -5.262], [4.662, 9.869, -4.663], [1.558, 9.869, -4.661], [6.212, 1.795, -4.677], [4.655, 4.474, -4.668], [3.105, 1.801, -4.668], [1.547, 4.473, -4.666], [6.212, 7.17, -4.668], [3.105, 7.166, -4.659], [4.659, 9.863, -2.781], [1.553, 9.863, -2.781], [6.212, 1.793, -2.781], [4.659, 4.483, -2.781], [3.106, 1.793, -2.781], [1.553, 4.483, -2.781], [6.212, 7.173, -2.781], [3.106, 7.173, -2.781], [0.0, 0.0, -2.193], [3.106, 0.0, -2.193], [1.553, 2.69, -2.193], [6.212, 5.38, -2.193], [4.659, 2.69, -2.193], [3.106, 5.38, -2.193], [1.553, 8.069, -2.193], [4.659, 8.069, -2.193], [0.0, 0.0, -0.294], [3.106, 0.0, -0.294], [1.553, 2.69, -0.294], [6.212, 5.38, -0.294], [4.659, 2.69, -0.294], [3.106, 5.38, -0.294], [1.553, 8.069, -0.294], [4.659, 8.069, -0.294], [4.659, 9.863, 0.294], [1.553, 9.863, 0.294], [6.212, 1.793, 0.294], [4.659, 4.483, 0.294], [3.106, 1.793, 0.294], [1.553, 4.483, 0.294], [6.212, 7.173, 0.294], [3.106, 7.173, 0.294], [4.659, 9.863, 2.193], [1.553, 9.863, 2.193], [6.212, 1.793, 2.193], [4.659, 4.483, 2.193], [3.106, 1.793, 2.193], [1.553, 4.483, 2.193], [6.212, 7.173, 2.193], [3.106, 7.173, 2.193], [0.0, 0.0, 2.781], [3.106, 0.0, 2.781], [1.553, 2.69, 2.781], [6.212, 5.38, 2.781], [4.659, 2.69, 2.781], [3.106, 5.38, 2.781], [1.553, 8.069, 2.781], [4.659, 8.069, 2.781], [-0.003, -0.001, 4.688], [3.1, 0.0, 4.685], [1.554, 2.692, 4.698], [6.216, 5.381, 4.692], [4.662, 2.688, 4.684], [3.11, 5.379, 4.683], [1.551, 8.068, 4.689], [4.657, 8.07, 4.683], [4.651, 9.862, 5.259], [1.548, 9.86, 5.266], [6.21, 1.79, 5.264], [4.661, 4.481, 5.259], [3.112, 1.791, 5.262], [1.561, 4.492, 5.272], [6.206, 7.177, 5.268], [3.107, 7.171, 5.263], [4.67, 4.475, 7.164], [4.637, 9.869, 7.165], [3.11, 7.169, 7.169], [3.122, 1.793, 7.177], [6.196, 7.184, 7.182], [1.54, 9.855, 7.181], [0.002, 1.785, 7.184], [1.574, 4.498, 7.197], [1.565, 2.688, 7.703], [6.206, 5.386, 7.734], [1.558, 8.053, 7.74], [6.19, 10.741, 7.738], [3.088, 10.758, 7.747], [4.636, 8.089, 7.757], [4.669, 2.699, 7.754], [3.15, 5.392, 7.771], [1.574, 2.687, 9.619], [0.004, 5.389, 9.644], [1.556, 8.024, 9.654], [6.152, 10.724, 9.675], [3.033, 0.016, 9.673], [4.615, 8.13, 9.675], [3.194, 5.378, 9.705], [4.698, 2.684, 9.706], [1.591, 4.503, 10.103], [6.176, 7.207, 10.186], [0.057, 1.775, 10.192], [3.101, 1.793, 10.228], [1.499, 9.8, 10.253], [3.119, 7.166, 10.385], [4.554, 9.897, 10.377], [4.732, 4.487, 10.436], [2.754, 8.977, 12.471], [0.185, 0.412, 12.472], [5.164, 6.796, 12.488], [1.397, 4.748, 12.56], [3.907, 2.62, 12.56], [0.404, 8.781, 13.358], [4.121, 0.163, 13.376], [1.592, 2.315, 13.387], [2.859, 6.645, 13.429], [5.305, 4.461, 13.438], [1.803, 10.624, 14.307], [4.304, 8.473, 14.328], [0.543, 6.327, 14.344], [5.512, 2.015, 14.347], [3.002, 4.184, 14.352], [5.708, 10.318, 15.294], [1.975, 8.185, 15.3], [3.205, 1.706, 15.308], [0.72, 3.855, 15.325], [4.451, 6.022, 15.326], [0.895, 1.418, 16.341], [3.386, 10.037, 16.337], [2.137, 5.724, 16.34], [4.617, 3.566, 16.343], [5.874, 7.888, 16.331], [2.307, 3.271, 17.332], [4.792, 1.13, 17.34], [3.557, 7.598, 17.306], [6.041, 5.425, 17.313], [1.07, 9.754, 17.323], [3.748, 5.102, 18.297], [0.01, 2.947, 18.327], [4.989, 9.434, 18.318], [1.266, 7.279, 18.285], [2.493, 0.814, 18.339], [0.181, 0.52, 19.322], [2.669, 9.135, 19.279], [1.429, 4.82, 19.266], [3.906, 2.675, 19.289], [5.167, 6.971, 19.252], [1.576, 2.417, 20.354], [4.058, 0.278, 20.38], [2.876, 6.646, 20.246], [5.313, 4.52, 20.305], [0.396, 8.836, 20.324]]}, "structure_relaxed_in_r2scan": {"lattice_angstrom": [[6.212, 0.0, 0.0], [0.0, 10.759, 0.0], [1.392, 3.364, 35.927]], "species": ["Si", "Si", "Si", "Si", "Si", "W", "W", "W", "W", "W", "Si", "Si", "Si", "Si", "Si", "Si", "Si", "Si", "N", "N", "N", "N", "N", "N", "N", "N", "Al", "Al", "Al", "Al", "Al", "Al", "Al", "Al", "N", "N", "N", "N", "N", "N", "N", "N", "Al", "Al", "Al", "Al", "Al", "Al", "Al", "Al", "N", "N", "N", "N", "N", "N", "N", "N", "Al", "Al", "Al", "Al", "Al", "Al", "Al", "Al", "N", "N", "N", "N", "N", "N", "N", "N", "Al", "Al", "Al", "Al", "Al", "Al", "Al", "Al", "N", "N", "N", "N", "N", "N", "N", "N", "Al", "Al", "Al", "Al", "Al", "Al", "Al", "Al", "N", "N", "N", "N", "N", "N", "N", "N", "Al", "Al", "Al", "Al", "Al", "Al", "Al", "Al", "N", "N", "N", "N", "N", "N", "N", "N", "Al", "Al", "Al", "Al", "Al", "Al", "Al", "Al", "N", "N", "N", "N", "N", "N", "N", "N", "Al", "Al", "Al", "Al", "Al", "Al", "Al", "Al", "N", "N", "N", "N", "N", "N", "N", "N", "Al", "Al", "Al", "Al", "Al", "Al", "Al", "Al", "Si", "Si", "Si", "Si", "Si", "W", "W", "W", "W", "W", "Si", "Si", "Si", "Si", "Si", "Si", "Si", "Si", "Si", "Si", "W", "W", "W", "W", "W", "Si", "Si", "Si", "Si", "Si", "Si", "Si", "Si", "Si", "Si", "W", "W", "W", "W", "W", "Si", "Si", "Si", "Si", "Si"], "cartesian_positions_angstrom": [[5.405, 3.042, -14.742], [2.883, 5.15, -14.742], [1.647, 0.923, -14.588], [0.395, 7.315, -14.495], [4.186, 9.424, -14.461], [0.64, 4.749, -13.701], [1.812, 9.329, -13.69], [5.53, 0.723, -13.711], [3.091, 2.744, -13.697], [4.263, 6.896, -13.652], [3.278, 0.275, -12.468], [2.95, 5.161, -12.316], [1.137, 2.525, -12.268], [5.016, 2.937, -12.211], [0.032, 10.105, -11.92], [6.071, 6.038, -11.907], [1.35, 7.89, -11.87], [4.949, 8.197, -11.802], [3.196, 0.055, -10.378], [3.032, 5.311, -10.351], [1.467, 2.668, -10.382], [4.721, 2.733, -10.348], [0.087, 10.674, -10.186], [6.117, 5.479, -10.176], [1.614, 8.055, -10.092], [4.639, 8.065, -10.036], [3.108, 1.839, -9.839], [1.467, 4.46, -9.753], [6.203, 1.749, -9.707], [4.601, 4.486, -9.683], [1.698, 9.89, -9.649], [3.119, 7.081, -9.618], [4.665, 9.904, -9.619], [0.017, 7.22, -9.492], [3.1, 1.816, -7.868], [1.521, 4.475, -7.823], [6.204, 1.78, -7.804], [4.635, 4.48, -7.786], [1.602, 9.871, -7.75], [3.11, 7.136, -7.725], [4.662, 9.881, -7.732], [0.011, 7.186, -7.651], [1.548, 2.686, -7.217], [4.648, 2.683, -7.208], [0.024, -0.001, -7.174], [6.196, 5.365, -7.163], [3.078, 5.349, -7.162], [3.123, 0.044, -7.167], [4.646, 8.078, -7.139], [1.583, 8.079, -7.132], [0.009, 0.002, -5.276], [3.112, 0.02, -5.272], [1.553, 2.689, -5.303], [6.206, 5.369, -5.269], [4.657, 2.686, -5.298], [3.096, 5.368, -5.269], [1.563, 8.077, -5.248], [4.652, 8.075, -5.251], [4.662, 9.871, -4.677], [1.562, 9.872, -4.674], [6.212, 1.794, -4.688], [4.653, 4.474, -4.68], [3.105, 1.803, -4.679], [1.545, 4.474, -4.676], [6.212, 7.173, -4.681], [3.106, 7.167, -4.67], [4.659, 9.863, -2.781], [1.553, 9.863, -2.781], [6.212, 1.793, -2.781], [4.659, 4.483, -2.781], [3.106, 1.793, -2.781], [1.553, 4.483, -2.781], [6.212, 7.173, -2.781], [3.106, 7.173, -2.781], [0.0, 0.0, -2.193], [3.106, 0.0, -2.193], [1.553, 2.69, -2.193], [6.212, 5.38, -2.193], [4.659, 2.69, -2.193], [3.106, 5.38, -2.193], [1.553, 8.069, -2.193], [4.659, 8.069, -2.193], [0.0, 0.0, -0.294], [3.106, 0.0, -0.294], [1.553, 2.69, -0.294], [6.212, 5.38, -0.294], [4.659, 2.69, -0.294], [3.106, 5.38, -0.294], [1.553, 8.069, -0.294], [4.659, 8.069, -0.294], [4.659, 9.863, 0.294], [1.553, 9.863, 0.294], [6.212, 1.793, 0.294], [4.659, 4.483, 0.294], [3.106, 1.793, 0.294], [1.553, 4.483, 0.294], [6.212, 7.173, 0.294], [3.106, 7.173, 0.294], [4.659, 9.863, 2.193], [1.553, 9.863, 2.193], [6.212, 1.793, 2.193], [4.659, 4.483, 2.193], [3.106, 1.793, 2.193], [1.553, 4.483, 2.193], [6.212, 7.173, 2.193], [3.106, 7.173, 2.193], [0.0, 0.0, 2.781], [3.106, 0.0, 2.781], [1.553, 2.69, 2.781], [6.212, 5.38, 2.781], [4.659, 2.69, 2.781], [3.106, 5.38, 2.781], [1.553, 8.069, 2.781], [4.659, 8.069, 2.781], [-0.004, -0.002, 4.678], [3.099, 0.003, 4.677], [1.554, 2.694, 4.683], [6.215, 5.382, 4.68], [4.661, 2.686, 4.673], [3.11, 5.38, 4.674], [1.55, 8.068, 4.679], [4.654, 8.071, 4.675], [4.65, 9.863, 5.27], [1.548, 9.86, 5.276], [6.212, 1.79, 5.272], [4.662, 4.479, 5.266], [3.109, 1.794, 5.273], [1.56, 4.49, 5.279], [6.205, 7.177, 5.276], [3.104, 7.171, 5.274], [4.67, 4.471, 7.154], [4.634, 9.87, 7.162], [3.104, 7.168, 7.167], [3.116, 1.797, 7.172], [6.191, 7.181, 7.174], [1.542, 9.852, 7.176], [0.004, 1.781, 7.172], [1.569, 4.496, 7.182], [1.557, 2.69, 7.739], [6.203, 5.382, 7.753], [1.55, 8.052, 7.766], [6.19, 10.74, 7.762], [3.087, 10.764, 7.769], [4.634, 8.089, 7.778], [4.673, 2.692, 7.773], [3.147, 5.384, 7.782], [1.563, 2.698, 9.633], [-0.001, 5.39, 9.636], [1.544, 8.025, 9.663], [6.163, 10.714, 9.661], [3.038, 0.026, 9.672], [4.611, 8.122, 9.671], [3.191, 5.374, 9.681], [4.7, 2.674, 9.686], [1.589, 4.519, 10.151], [6.167, 7.194, 10.219], [0.05, 1.757, 10.253], [3.099, 1.806, 10.241], [1.511, 9.811, 10.276], [3.112, 7.159, 10.373], [4.564, 9.893, 10.38], [4.727, 4.467, 10.424], [2.731, 8.989, 12.501], [0.191, 0.434, 12.526], [5.19, 6.791, 12.531], [1.41, 4.734, 12.563], [3.912, 2.593, 12.599], [0.393, 8.769, 13.381], [4.123, 0.143, 13.393], [1.598, 2.307, 13.434], [2.866, 6.634, 13.428], [5.313, 4.446, 13.454], [1.818, 10.631, 14.349], [4.308, 8.473, 14.363], [0.56, 6.329, 14.37], [5.531, 2.017, 14.395], [3.014, 4.194, 14.381], [5.715, 10.328, 15.314], [1.985, 8.188, 15.31], [3.218, 1.719, 15.339], [0.734, 3.864, 15.352], [4.463, 6.026, 15.336], [0.911, 1.425, 16.362], [3.401, 10.042, 16.349], [2.157, 5.73, 16.357], [4.635, 3.577, 16.361], [5.89, 7.89, 16.35], [2.327, 3.273, 17.359], [4.81, 1.135, 17.369], [3.57, 7.609, 17.324], [6.059, 5.436, 17.335], [1.085, 9.757, 17.345], [3.759, 5.112, 18.318], [0.018, 2.954, 18.352], [4.997, 9.44, 18.33], [1.278, 7.28, 18.312], [2.504, 0.821, 18.357], [0.199, 0.525, 19.338], [2.68, 9.142, 19.3], [1.445, 4.829, 19.282], [3.917, 2.692, 19.309], [5.178, 6.986, 19.274], [1.584, 2.404, 20.378], [4.065, 0.271, 20.396], [2.891, 6.652, 20.273], [5.32, 4.523, 20.33], [0.398, 8.833, 20.354]]}}], "notes_on_the_results": {"notes": ["the search could add or remove atoms at the chemical potentials given, as if from a reservoir, and the interface energy includes what that gained; had the two crystals been their only source, with pure elements left over, the same cells would give 2.81 J/m², or less if those elements reacted in turn"]}, "run_times": ["structure search with the learned potential PET-MAD, 3 runs (178 to 231 atoms): 781 to 1,018 s each on 16 vCPUs (AMD EPYC, Intel Xeon).", "r²SCAN relaxation in our DFT code, 2 runs (207 to 231 atoms): 218 to 473 s each on 16 vCPUs (AMD EPYC).", "r²SCAN single point in our DFT code (231 atoms): 1,713 s on 16 vCPUs (Intel Xeon).", "r²SCAN single point in our DFT code (207 atoms): 145 s on 16 vCPUs (AMD EPYC)."]}